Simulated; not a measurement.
{"formula": "Ba2In2O5", "space_group": "Ima2", "property": "a calculation that gave no result", "of": {"calculation": "a search for hops corrected by DFT", "settings": {"ion": "O", "by": "vacancy", "directions": 1}}, "method": {"name": "a search for hops corrected by DFT, for the crystal as relaxed in r²SCAN", "program": "UPET 0.3.1, and the DFT code"}, "notes": ["The remaining notes are on the crystal's structure and ground state.", "The gap of an oxide of Zn, Cd, In or tetravalent Sn in r²SCAN is often half the real one."], "caution": "The crystal's structure or ground state is in some doubt; see the notes after the results.", "structure": {"cell": {"a": 16.709, "b": 6.135, "c": 5.983}, "sites": [["Ba", "8c", 0.1089, 0.0153, 0], ["In", "4a", 0, 0, 0.4952], ["In", "4b", 0.25, 0.5633, 0.0263], ["O", "4b", 0.25, 0.6332, 0.3687], ["O", "8c", 0.0081, 0.7459, 0.2488], ["O", "8c", 0.1371, 0.0537, 0.4742]], "relaxed_in": "r²SCAN", "starting_structure": "a calculated one from the Materials Project"}, "ground_state": {"method": "r²SCAN", "program": "dft", "energy_above_hull_meV_per_atom": 1, "magnetic_order": "none"}, "notes_on_the_results": {"notes": ["No barrier is given for O by vacancies, since DFT didn't settle the saddle in 10 steps from the learned potential's structure. The search ran in the learned potential PET-MAD, in a supercell of 72 atoms that repeats every 8.6 Å, with the crystal's lattice held. The vacancy is made by removing O²⁻, against a uniform background charge. As the potential relaxes it in this supercell, without DFT, the vacancy is lowest at O3. It is 0.34 eV higher at O1 and 1.16 eV higher at O2. In r²SCAN, O2 is the lowest, and O3 is 0.48 eV higher and O1 is 0.98 eV higher. As DFT relaxed O1, an atom moved 0.8 Å, so its energy may be another form's. Energies are counted from the vacancy's lowest form, and the potential's values, in the same supercell, are in brackets. Those values and all of the potential's other figures below come from structures that the potential relaxed and DFT didn't. The potential's figures are counted from its own lowest form, which it puts 1.16 eV below the one that is lowest in r²SCAN. The vacancy's hops calculated in r²SCAN are one from O3 to O1, of 3.23 Å, with its saddle at 1.25 eV (1.82); one from O3 to O3, of 3.84 Å in the bc plane, at 1.40 eV (1.50); one from O3 to O1, of 3.26 Å, at 2.48 eV (1.82). DFT's steps broke off before they had settled the saddle at 1.25 eV and the saddle at 2.48 eV, so each of those energies is only the last step's, and is no result. The potential's own energies, on structures that it relaxed and DFT didn't, give 1.50 eV in this supercell. Taken as they stand, DFT's give a path along c at 1.40 eV. That figure comes from a run that broke down, so it is no result. The potential's own figures are also in doubt, since the vacancy's forms shift against each other by 0.95 eV between supercells of 72 and 288 atoms. Within one search, any second potential only recalculates the energies, with no atom moved, and its figures aren't given here.", "The remaining notes are on the crystal's structure and ground state.", "Learned potentials relaxed some other structures of this formula and put them higher, and DFT didn't calculate them, so one may still be lower."]}, "run_times": {"this_calculation": ["The learned potential PET-MAD, relaxations and nudged elastic bands for a vacancy's hops, then single points of the smaller cell in PET-OMat (71 atoms, at least 13 paths, minima and saddles relaxed again with 287 atoms): 54 min on 16 vCPUs (AMD EPYC).", "The learned potential PET-MAD, finite-difference Hessian to precondition DFT's steps, 6 runs (71 atoms): 50 to 67 s each on 4 vCPUs (Intel Xeon), summing to 5.9 min.", "r²SCAN single point, 4 runs (71 atoms, 1 k-point, charged cell): 33 to 39 s each on 4 vCPUs (AMD EPYC), summing to 2.4 min.", "r²SCAN single point, 41 runs (71 atoms, 1 k-point, charged cell): 19 to 37 s each on 4 vCPUs (AMD EPYC), summing to 17 min.", "Together these used 16 vCPU-hours."]}}